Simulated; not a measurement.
{"formula": "CdZnO2", "space_group": "P3m1", "property": "electric field gradients and quadrupole couplings", "method": {"name": "r²SCAN", "program": "dft", "known_error": "In our tests on 74 crystals, 83 quadrupole couplings of various elements lay typically 10% from the measured ones, and within 25% four times in five, though small ones can be far off."}, "notes": ["The gradients are for atoms at rest. Vzz is the tensor's principal value of largest size. A coupling is the size of eQVzz/h, for the isotope's tabulated quadrupole moment Q (Stone, IAEA, INDC(NDS)-0833, 2021). A site's number counts its element's sites in the structure's order.", "The remaining notes are on the crystal's structure and ground state.", "The gap of an oxide of Zn, Cd, In or tetravalent Sn in r²SCAN is often half the real one."], "caution": "The crystal's structure or ground state is in some doubt; see the notes after the results.", "values": {"sites": {"Cd": {"Vzz_1e21_V_per_m2": 7.24, "asymmetry": 0.0}, "Zn": {"Vzz_1e21_V_per_m2": -5.58, "asymmetry": 0.0, "Vzz_axis": "along c (towards a neighbouring O)", "isotope": "67Zn", "quadrupole_coupling_size_MHz": 16.5, "highest_NQR_line_MHz": 4.94}, "O1": {"Vzz_1e21_V_per_m2": 4.61, "asymmetry": 0.0, "isotope": "17O", "quadrupole_coupling_size_MHz": 2.85, "highest_NQR_line_MHz": 0.856}, "O2": {"Vzz_1e21_V_per_m2": -4.02, "asymmetry": 0.0, "isotope": "17O", "quadrupole_coupling_size_MHz": 2.49, "highest_NQR_line_MHz": 0.746}}}, "structure": {"cell": {"a": 3.309, "c": 5.416}, "sites": [["Cd", "1a", 0, 0, 0], ["Zn", "1b", "1/3", "2/3", 0.4605], ["O", "1b", "1/3", "2/3", 0.8081], ["O", "1c", "2/3", "1/3", 0.3138]], "relaxed_in": "r²SCAN", "starting_structure": "a calculated one from the Alexandria database"}, "ground_state": {"method": "r²SCAN", "program": "dft", "energy_above_hull_meV_per_atom": 110, "magnetic_order": "none"}, "notes_on_the_results": {"notes": ["The remaining notes are on the crystal's structure and ground state.", "Another structure of this formula, one from Alexandria in space group Pna2_1, lies 69 meV per atom below the crystal."]}, "run_times": {"this_property": ["r²SCAN single point with electric field gradients (4 atoms, 847 k-points): 8 s on 4 vCPUs (Intel Xeon)."]}}